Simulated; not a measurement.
{"case": "Sn in place of Si at the interface of TiSi(010) on Si(110)", "method": "The results below are calculated by density functional theory, and not measured. Each follows the name of its functional. The learned potential PET-MAD relaxed 278 starting structures. From its lowest and undistorted sites, r²SCAN in our DFT code (PAW, 500 eV, Gaussian smearing of 0.1 eV) relaxed 20 to 0.02 eV/Å on a shifted 3×3 k-mesh, and gave the listed sites' values on 6×5. The slab has a dipole correction. Its two ends are held, at the distance that PET-MAD's relaxation or else the clean cell gave, unless r²SCAN's stress across it was over 0.3 GPa and so reset that. HSE06, also in our DFT code, ran on the whole cell at r²SCAN's structures. Its value is its difference from r²SCAN on 4×3, added to r²SCAN's. Taking that on 3×3 instead moves the energies and shifts that are given by up to 0.01 eV. For 4 of HSE06's sites our DFT code warned that a state with a gap or unpaired electrons might lie lower, which wasn't pursued. Band edges are the bulk crystal's in the same functional, placed in the cell by the potential at its atoms. For the lower density, only each region's lowest site, and any undistorted rival of a distorted one, were relaxed again by r²SCAN in a wider cell, with spin where they had it and values on 3×3. The meshes leave a change of under about 0.03 eV between the densities unresolved. A site has spin only where a moment is given. Nothing has spin–orbit coupling.", "check_against_measurements": "This method failed its check against measurements: r²SCAN missed 14 segregation and partition energies at silicides and germanides by 0.46 eV (root mean square), against 0.28 eV for guessing zero, though nearly all of those rest on one study each and about half weren't at equilibrium. Its shifts at the lowest site missed 22 measured changes in the effective barrier, mostly at unknown densities of dopant, by 0.26 eV, against 0.29 eV for guessing no change, and had the right sign for only 11 of the 15 that were 0.1 eV or more. No measurement tested the segregation energy from the semiconductor's interior, which site is lowest, the barriers themselves, or any value in HSE06 or at the lower density.", "numerical_checks": "In 24 cases at contacts, r²SCAN single points in VASP came within 0.08 eV of our DFT code's for one segregation energy each and any shift, and a finer k-mesh moved those by up to 0.04 eV. A longer search found no lower site for that energy but for a form of Se in Si that only a dense sheet can take. A slab thinner by a fifth moved four dopants' energies at one contact by up to 0.07 eV from the semiconductor's interior and 0.13 eV from the metal's.", "limits": "This is one ordered interface at 0 K, with one dopant atom in each cell. It has no steps, dislocations, vacancies, clusters or second phases, which can dominate a real sample, and nothing tests whether so much of the dopant would dissolve.", "interface": "Calculated figures here are r²SCAN's, unless another method is named. TiSi (FeB type, space group Pnma, with a = 6.51, b = 3.63 and c = 4.99 Å before straining) is laid with its (010) face on Si(110), and its [1 0 −1] direction along the semiconductor's [0 0 1]. The semiconductor has r²SCAN's own lattice, and the contact is strained to fit it, by −0.2% along that direction and −2.8% across it, with a shear strain of 3.8%. That leaves it under a mean compression of 5.2 GPa, which a relaxed film lacks. That stress raises a dopant's energy inside the contact by about 0.16 eV for each 5 Å³ that it adds, and does the opposite for one that shrinks the crystal. This orientation was picked because it fits a small cell, and needn't be the one in which a real film grows. The Si ends in a plane of 6 Si. The next plane has 2 Si, and the one over it 4 Ti and 4 Si. At the interface, 2 Si lie off the contact's own sites, and are counted with it. The bonds from the semiconductor to the contact, up to 1.2 times the sum of the covalent radii, are 7 Si–Ti of 2.59 to 3.10 Å and 6 Si–Si of 2.33 to 2.62 Å. The slab has 29 Å of the semiconductor under 16 Å of the contact. The contact's far face is held on the strained crystal's sites, and is bare. The clean slab is calculated without spin, though r²SCAN would give that face moments of up to 0.3 μB an atom. Hydrogen closes every bond of the semiconductor's far face. The learned potential PET-MAD searched over where each crystal ends and how the two lie, with single atoms of Ti and Si added or removed, and r²SCAN relaxed 10 of its lowest structures. The lowest of those was taken. Short anneals with that potential then found no lower arrangement of the same atoms. The search may have missed a lower structure, and kept only abrupt ones, so any mixing or further reaction of the two crystals is left out. The structure wasn't compared with a measured one.", "definitions": "The segregation energy is that of the cell with Sn on the lowest site found at the interface, less that with it on the lowest found in one side's interior, both in place of Si. It is negative where the dopant prefers the interface, which reaches from about 4.8 Å under the boundary to 4.4 Å over it. The boundary is the height at which Si, below, meets TiSi. The energies in sites count from that lowest site at the interface. Every cell is neutral and has one dopant, so in an interior too the dopants form a sheet. Its carriers can pass to the other side, 1 to 2 nm away, so that reference isn't a bulk crystal's at a set Fermi level. The shift is the doped cell's barrier for electrons less the clean cell's, from the electrostatic potential at the deep atoms of each side, so that it includes any band bending in the first 1 to 2 nm. The barrier for holes changes by as much the other way. A barrier lies between the Fermi level and a band edge of bulk Si, and is negative where the Fermi level is in that band. Sn was also tried in place of Ti or as an interstitial, with DFT only where the potential put that near the lowest. Sites that replace different atoms are compared at the chemical potentials that the crystals Si and TiSi set.", "warnings": ["Some of these results are doubtful; see the notes after them."], "dopant_density_in_1e14_per_cm2": 1.59, "segregation_energy_eV": {"from the interior of Si": {"r2SCAN": -0.73, "HSE06": -0.8}, "from the interior of TiSi": {"r2SCAN": -2.3, "HSE06": -2.4}}, "electron_barrier_shift_eV": {"r2SCAN": 0.06, "HSE06": 0.08}, "lowest_site_at_the_interface": {"relaxed_in": "r2SCAN", "place": "the first atomic layer of Si", "sort": "in place of Si", "height_over_the_boundary_A": -0.5, "neighbours": "3 Si at 2.58 to 2.94 Å and 2 Ti at 2.94 to 2.97 Å", "replaces_atom": 85, "largest_move_of_another_atom_A": 0.9}, "partition_energy_eV": {"inside TiSi less inside Si": {"r2SCAN": 1.57, "HSE06": 1.61}}, "barriers_eV": {"r2SCAN": {"clean": {"for electrons": 0.29, "for holes": 0.49}, "doped": {"for electrons": 0.35, "for holes": 0.43}}, "HSE06": {"clean": {"for electrons": 0.42, "for holes": 0.73}, "doped": {"for electrons": 0.5, "for holes": 0.65}}}, "at_a_lower_density_in_r2SCAN": {"dopant_density_in_1e14_per_cm2": 0.8, "segregation_energy_eV": {"from the interior of Si": -0.69, "from the interior of TiSi": -2.26}, "electron_barrier_shift_eV": 0.03, "neighbours_at_the_interface": "3 Si at 2.58 to 2.93 Å and 2 Ti at 2.97 to 2.99 Å"}, "sites": [{"relaxed_in": "r2SCAN", "place": "the interior of Si", "sort": "in place of Si", "height_over_the_boundary_A": -16.1, "neighbours": "4 Si at 2.53 to 2.54 Å", "replaces_atom": 45, "counts_as_the_interface": false, "energy_eV": {"r2SCAN": 0.73, "HSE06": 0.8}}, {"relaxed_in": "r2SCAN", "place": "the fifth atomic layer of Si", "sort": "in place of Si", "height_over_the_boundary_A": -8.4, "neighbours": "4 Si at 2.53 to 2.55 Å", "replaces_atom": 53, "counts_as_the_interface": false, "energy_eV": {"r2SCAN": 0.7}}, {"relaxed_in": "r2SCAN", "place": "the third atomic layer of Si", "sort": "in place of Si", "height_over_the_boundary_A": -4.5, "neighbours": "4 Si at 2.54 to 2.57 Å", "replaces_atom": 81, "counts_as_the_interface": true, "energy_eV": {"r2SCAN": 0.62, "HSE06": 0.69}, "electron_barrier_shift_eV": {"r2SCAN": -0.01, "HSE06": -0.01}}, {"relaxed_in": "r2SCAN", "place": "the first atomic layer of Si", "sort": "in place of Si", "height_over_the_boundary_A": -0.7, "neighbours": "4 Si at 2.53 to 2.81 Å and 1 Ti at 2.88 Å", "replaces_atom": 94, "counts_as_the_interface": true, "energy_eV": {"r2SCAN": 0.53}, "electron_barrier_shift_eV": {"r2SCAN": -0.06}}, {"relaxed_in": "r2SCAN", "place": "the first atomic layer of Si", "sort": "in place of Si", "height_over_the_boundary_A": -0.7, "neighbours": "4 Si at 2.55 to 2.81 Å and 2 Ti at 2.77 to 3.17 Å", "replaces_atom": 86, "moved_off_that_site_A": 0.4, "counts_as_the_interface": true, "energy_eV": {"r2SCAN": 0.37}, "electron_barrier_shift_eV": {"r2SCAN": -0.01}}, {"relaxed_in": "r2SCAN", "place": "the first atomic layer of Si", "sort": "in place of Si", "height_over_the_boundary_A": -0.5, "neighbours": "3 Si at 2.55 to 2.80 Å and 2 Ti at 2.76 to 2.89 Å", "replaces_atom": 86, "moved_off_that_site_A": 1.0, "counts_as_the_interface": true, "energy_eV": {"r2SCAN": 0.34}, "electron_barrier_shift_eV": {"r2SCAN": 0.06}}, {"relaxed_in": "r2SCAN", "place": "the first atomic layer of Si", "sort": "in place of Si", "height_over_the_boundary_A": -0.5, "neighbours": "3 Si at 2.58 to 2.94 Å and 2 Ti at 2.94 to 2.97 Å", "replaces_atom": 85, "largest_move_of_another_atom_A": 0.9, "counts_as_the_interface": true, "energy_eV": {"r2SCAN": 0.0, "HSE06": 0.0}, "electron_barrier_shift_eV": {"r2SCAN": 0.06, "HSE06": 0.08}}, {"relaxed_in": "r2SCAN", "place": "the interior of TiSi", "sort": "in place of Si", "height_over_the_boundary_A": 7.1, "neighbours": "7 Ti at 2.56 to 2.83 Å and 2 Si at 2.56 Å", "replaces_atom": 134, "counts_as_the_interface": false, "energy_eV": {"r2SCAN": 2.3, "HSE06": 2.4}}, {"relaxed_in": "r2SCAN", "place": "the interior of TiSi", "sort": "in place of Si", "height_over_the_boundary_A": 7.1, "neighbours": "2 Si at 2.55 to 2.56 Å and 7 Ti at 2.56 to 2.84 Å", "replaces_atom": 117, "counts_as_the_interface": false, "energy_eV": {"r2SCAN": 2.36}}], "change_in_an_electrons_potential_energy": {"about": "In r²SCAN, with the dopant on that lowest site: the median over the other atoms in slices of 4 Å, against the deep atoms of Si.", "height_over_the_boundary_A": [-30, -27, -23, -18, -13, -9, -6, -2, 2, 6, 10, 14, 16], "eV": [0.0, 0.0, 0.0, 0.0, 0.0, 0.0, 0.0, 0.0, -0.06, -0.06, -0.06, -0.06, -0.06]}, "structures": {"about": "Cartesian positions in Å, both relaxed in r²SCAN. The doped one has the lowest site at the interface, and began from PET-MAD's relaxed structure. Atoms count from 1.", "cell": [[3.8496, 5.4442, 0.0], [-7.6993, 5.4442, 0.0], [0.0, 0.0, 60.0668]], "boundary_z": 37.27, "held_atoms": [1, 2, 3, 4, 13, 14, 15, 16, 25, 26, 27, 28, 37, 38, 39, 40, 41, 42, 149, 150, 151, 152, 153, 154, 155, 156, 169, 170, 171, 172, 173, 174, 175, 176], "clean": ["Si -3.870 5.435 7.718", "Si -1.946 6.774 7.718", "Si -1.946 8.147 9.627", "Si -3.870 4.062 9.627", "Si -3.870 5.424 11.549", "Si -1.945 6.785 11.549", "Si -1.944 8.146 13.472", "Si -3.869 4.063 13.472", "Si -3.868 5.424 15.397", "Si -1.943 6.785 15.397", "Si -1.943 8.146 17.322", "Si -3.867 4.063 17.322", "Si 3.829 5.435 7.717", "Si -5.795 6.774 7.717", "Si 1.904 2.703 9.626", "Si -3.870 9.506 9.626", "Si 3.830 5.424 11.548", "Si -5.794 6.785 11.548", "Si 1.905 2.702 13.471", "Si -3.869 9.507 13.471", "Si 3.831 5.424 15.395", "Si -5.793 6.785 15.395", "Si 1.907 2.702 17.319", "Si -3.867 9.507 17.320", "Si -0.021 5.435 7.717", "Si 1.904 6.774 7.717", "Si -1.946 2.703 9.626", "Si -0.021 4.062 9.626", "Si -0.020 5.424 11.549", "Si 1.905 6.785 11.548", "Si -1.944 2.702 13.472", "Si -0.019 4.063 13.472", "Si -0.019 5.424 15.397", "Si 1.906 6.785 15.396", "Si -1.943 2.702 17.321", "Si -0.018 4.063 17.322", "H -3.870 4.567 6.501", "H -1.946 7.642 6.501", "H -3.870 10.011 6.500", "H -5.794 7.641 6.500", "H -0.020 4.567 6.501", "H -1.945 2.198 6.501", "Si -3.867 5.424 19.248", "Si -1.942 6.785 19.248", "Si -1.942 8.145 21.174", "Si -3.866 4.063 21.173", "Si -3.866 5.423 23.099", "Si -1.941 6.785 23.100", "Si -1.941 8.144 25.027", "Si -3.866 4.062 25.026", "Si -3.866 5.420 26.955", "Si -1.942 6.783 26.956", "Si -1.943 8.137 28.888", "Si -3.867 4.055 28.883", "Si 3.833 5.424 19.244", "Si -5.791 6.786 19.243", "Si 1.909 2.703 21.166", "Si -3.866 9.508 21.168", "Si 3.835 5.425 23.091", "Si -5.789 6.786 23.088", "Si 1.911 2.705 25.009", "Si -3.863 9.509 25.014", "Si 3.839 5.428 26.936", "Si -5.786 6.789 26.928", "Si 1.916 2.714 28.841", "Si -3.856 9.514 28.859", "Si -0.017 5.424 19.247", "Si 1.908 6.785 19.245", "Si -1.942 2.702 21.169", "Si -0.017 4.063 21.172", "Si -0.016 5.424 23.098", "Si 1.909 6.785 23.093", "Si -1.941 2.702 25.017", "Si -0.016 4.064 25.024", "Si -0.016 5.424 26.952", "Si 1.911 6.784 26.940", "Si -1.939 2.699 28.863", "Si -0.016 4.065 28.880", "Si -3.873 5.412 30.814", "Si -1.949 6.777 30.822", "Si -1.957 8.107 32.773", "Si -3.889 4.034 32.742", "Si -3.887 5.393 34.677", "Si -1.949 6.738 34.726", "Si -2.080 7.944 36.746", "Si -4.039 3.983 36.582", "Si -3.848 10.880 30.779", "Si -5.777 6.797 30.752", "Si 1.938 2.745 32.643", "Si -3.837 9.536 32.710", "Si 0.026 0.054 34.607", "Si -5.761 6.829 34.536", "Si 2.049 2.935 36.284", "Si -3.714 9.740 36.615", "Si -0.017 5.426 30.813", "Si 1.913 6.780 30.781", "Si -1.945 2.708 32.690", "Si -0.016 4.061 32.741", "Si -0.009 5.392 34.701", "Si 1.890 6.778 34.590", "Si -2.051 2.660 36.531", "Si -0.061 4.017 36.655", "Ti 1.283 3.524 38.951", "Ti -7.450 5.613 38.976", "Si -0.340 5.495 38.693", "Si -1.035 2.499 38.875", "Ti -1.170 4.171 40.784", "Ti 1.240 3.502 42.593", "Ti -7.474 5.580 42.590", "Ti 1.639 6.272 40.656", "Si 0.246 1.966 40.794", "Si -0.033 5.640 42.552", "Si -1.223 2.342 42.585", "Si -4.755 9.577 40.792", "Ti -1.151 4.175 44.399", "Ti 1.645 6.260 44.406", "Si 0.252 1.948 44.417", "Si -4.762 9.583 44.425", "Ti -2.688 6.306 38.860", "Ti -3.601 2.720 38.799", "Si -3.770 8.521 38.936", "Si -5.036 4.799 38.818", "Ti -5.006 6.885 40.763", "Ti -2.602 6.204 42.540", "Ti -3.651 2.860 42.541", "Ti -2.185 8.980 40.799", "Si -3.597 4.656 40.682", "Si -3.902 8.329 42.608", "Si -5.032 5.088 42.573", "Si -0.919 6.832 40.683", "Ti -5.015 6.884 44.422", "Ti -2.191 8.996 44.403", "Si -3.590 4.670 44.398", "Si -0.912 6.859 44.396", "Si -5.215 6.891 38.025", "Si 1.828 6.035 37.887", "Ti 1.243 3.489 46.245", "Ti -7.487 5.585 46.249", "Si -0.045 5.621 46.237", "Si -1.210 2.359 46.239", "Ti -1.163 4.175 48.072", "Ti 1.244 3.483 49.911", "Ti -7.496 5.581 49.913", "Ti 1.651 6.263 48.072", "Si 0.250 1.952 48.071", "Si -0.045 5.618 49.897", "Si -1.207 2.355 49.897", "Si -4.760 9.579 48.072", "Ti -1.162 4.168 51.736", "Ti 1.244 3.487 53.567", "Ti -7.494 5.583 53.567", "Ti 1.649 6.264 51.736", "Si 0.251 1.951 51.736", "Si -0.045 5.616 53.567", "Si -1.208 2.355 53.567", "Si -4.762 9.579 51.736", "Ti -2.606 6.205 46.234", "Ti -3.646 2.857 46.238", "Si -3.887 8.338 46.244", "Si -5.050 5.076 46.240", "Ti -5.014 6.892 48.073", "Ti -2.607 6.204 49.912", "Ti -3.648 2.858 49.912", "Ti -2.193 8.986 48.073", "Si -3.598 4.673 48.069", "Si -3.894 8.339 49.897", "Si -5.054 5.077 49.898", "Si -0.912 6.856 48.069", "Ti -5.011 6.890 51.736", "Ti -2.606 6.209 53.567", "Ti -3.645 2.861 53.567", "Ti -2.201 8.986 51.736", "Si -3.599 4.673 51.736", "Si -3.894 8.338 53.567", "Si -5.058 5.077 53.567", "Si -0.912 6.857 51.736"], "doped": ["Si -3.870 5.435 7.640", "Si -1.946 6.774 7.640", "Si -1.946 8.147 9.549", "Si -3.870 4.062 9.549", "Si -3.863 5.428 11.470", "Si -1.939 6.789 11.472", "Si -1.933 8.154 13.393", "Si -3.858 4.071 13.394", "Si -3.852 5.436 15.317", "Si -1.927 6.797 15.318", "Si -1.922 8.162 17.241", "Si -3.847 4.079 17.243", "Si 3.829 5.435 7.639", "Si -5.795 6.774 7.639", "Si 1.904 2.703 9.548", "Si -3.870 9.506 9.548", "Si 3.836 5.428 11.469", "Si -5.788 6.789 11.471", "Si 1.916 2.710 13.392", "Si -3.858 9.516 13.393", "Si 3.847 5.436 15.316", "Si -5.777 6.797 15.317", "Si 1.928 2.718 17.240", "Si -3.847 9.524 17.242", "Si -0.021 5.435 7.640", "Si 1.904 6.774 7.640", "Si -1.946 2.703 9.548", "Si -0.021 4.062 9.549", "Si -0.014 5.428 11.470", "Si 1.911 6.789 11.471", "Si -1.933 2.710 13.392", "Si -0.008 4.071 13.394", "Si -0.003 5.436 15.317", "Si 1.922 6.797 15.318", "Si -1.922 2.718 17.241", "Si 0.003 4.079 17.243", "H -3.870 4.567 6.424", "H -1.946 7.642 6.424", "H -3.870 10.011 6.423", "H -5.794 7.641 6.422", "H -0.020 4.567 6.424", "H -1.945 2.198 6.423", "Si -3.841 5.444 19.167", "Si -1.916 6.806 19.166", "Si -1.911 8.170 21.089", "Si -3.836 4.088 21.094", "Si -3.830 5.452 23.018", "Si -1.905 6.813 23.014", "Si -1.900 8.178 24.936", "Si -3.825 4.095 24.947", "Si -3.820 5.458 26.875", "Si -1.895 6.821 26.860", "Si -1.891 8.183 28.781", "Si -3.814 4.099 28.807", "Si 3.858 5.445 19.164", "Si -5.766 6.806 19.165", "Si 1.939 2.727 21.087", "Si -3.835 9.532 21.090", "Si 3.870 5.454 23.013", "Si -5.754 6.815 23.011", "Si 1.952 2.736 24.932", "Si -3.823 9.542 24.938", "Si 3.883 5.465 26.860", "Si -5.741 6.825 26.855", "Si 1.966 2.753 28.769", "Si -3.808 9.556 28.788", "Si 0.008 5.444 19.166", "Si 1.933 6.806 19.166", "Si -1.911 2.726 21.089", "Si 0.014 4.087 21.093", "Si 0.019 5.452 23.017", "Si 1.944 6.814 23.014", "Si -1.901 2.734 24.937", "Si 0.025 4.095 24.944", "Si 0.029 5.460 26.870", "Si 1.955 6.821 26.860", "Si -1.890 2.739 28.782", "Si 0.033 4.104 28.800", "Si -3.812 5.463 30.738", "Si -1.890 6.826 30.704", "Si -1.887 8.187 32.622", "Si -3.824 4.100 32.679", "Si -3.811 5.443 34.634", "Si -1.860 6.755 34.479", "Sn -1.898 8.007 36.731", "Si -3.363 4.693 36.872", "Si -3.796 10.925 30.712", "Si -5.719 6.837 30.682", "Si 2.003 2.776 32.578", "Si -3.787 9.591 32.652", "Si 0.066 0.124 34.552", "Si -5.693 6.875 34.489", "Si 2.069 2.961 36.268", "Si -3.813 9.895 36.610", "Si 0.037 5.466 30.732", "Si 1.964 6.824 30.703", "Si -1.896 2.758 32.609", "Si 0.052 4.085 32.653", "Si 0.060 5.407 34.605", "Si 1.922 6.851 34.518", "Si -2.035 2.683 36.497", "Si -0.035 4.042 36.591", "Ti 1.287 3.538 38.932", "Ti -7.472 5.603 39.002", "Si -0.345 5.510 38.683", "Si -1.027 2.497 38.844", "Ti -1.186 4.167 40.767", "Ti 1.227 3.494 42.595", "Ti -7.489 5.571 42.587", "Ti 1.636 6.262 40.635", "Si 0.237 1.973 40.786", "Si -0.037 5.634 42.544", "Si -1.232 2.336 42.577", "Si -4.770 9.562 40.794", "Ti -1.158 4.170 44.394", "Ti 1.639 6.256 44.406", "Si 0.243 1.942 44.415", "Si -4.771 9.578 44.425", "Ti -2.737 6.208 38.901", "Ti -3.591 2.758 38.771", "Si -3.792 8.484 38.926", "Si -5.086 4.768 38.851", "Ti -5.021 6.873 40.752", "Ti -2.606 6.195 42.540", "Ti -3.658 2.850 42.553", "Ti -2.213 8.949 40.818", "Si -3.623 4.627 40.712", "Si -3.916 8.314 42.611", "Si -5.050 5.076 42.579", "Si -0.913 6.828 40.669", "Ti -5.025 6.877 44.420", "Ti -2.202 8.984 44.408", "Si -3.596 4.665 44.401", "Si -0.920 6.848 44.395", "Si -5.280 6.861 38.011", "Si 1.827 6.036 37.859", "Ti 1.237 3.482 46.247", "Ti -7.494 5.580 46.248", "Si -0.050 5.615 46.236", "Si -1.215 2.355 46.239", "Ti -1.167 4.172 48.070", "Ti 1.242 3.481 49.911", "Ti -7.497 5.580 49.912", "Ti 1.648 6.260 48.071", "Si 0.246 1.949 48.072", "Si -0.047 5.616 49.897", "Si -1.208 2.354 49.897", "Si -4.764 9.576 48.072", "Ti -1.162 4.168 51.736", "Ti 1.244 3.487 53.567", "Ti -7.494 5.583 53.567", "Ti 1.649 6.264 51.736", "Si 0.251 1.951 51.736", "Si -0.045 5.616 53.567", "Si -1.208 2.355 53.567", "Si -4.762 9.579 51.736", "Ti -2.610 6.201 46.237", "Ti -3.651 2.852 46.234", "Si -3.895 8.332 46.245", "Si -5.057 5.071 46.241", "Ti -5.020 6.888 48.072", "Ti -2.608 6.202 49.911", "Ti -3.650 2.856 49.910", "Ti -2.198 8.982 48.072", "Si -3.602 4.669 48.069", "Si -3.896 8.337 49.897", "Si -5.057 5.075 49.898", "Si -0.915 6.852 48.068", "Ti -5.011 6.890 51.736", "Ti -2.606 6.209 53.567", "Ti -3.645 2.861 53.567", "Ti -2.201 8.986 51.736", "Si -3.598 4.673 51.736", "Si -3.894 8.338 53.567", "Si -5.058 5.077 53.567", "Si -0.912 6.857 51.736"]}, "notes_on_the_results": {"warnings": ["In r²SCAN the fit leaves TiSi under a mean pressure of 5.2 GPa, which can move a misfitting dopant's energy there by tenths of an eV from a relaxed film's."]}, "run_times": ["r²SCAN relaxation in our DFT code, 25 runs (176 atoms): 235 to 626 s each on 16 vCPUs (AMD EPYC).", "search of the dopant's sites with the learned potential PET-MAD (176 atoms): 629 s on 16 vCPUs (Intel Xeon).", "r²SCAN single point in our DFT code, 25 runs (2 to 176 atoms): 3 to 1,118 s each on 16 vCPUs (AMD EPYC).", "HSE06 single point in our DFT code, 10 runs (176 atoms): 285 to 424 s each on 32 vCPUs (AMD EPYC).", "r²SCAN relaxation in our DFT code, 5 runs (352 atoms): 322 to 471 s each on 32 vCPUs (AMD EPYC).", "r²SCAN single point in our DFT code, 5 runs (352 atoms): 238 to 581 s each on 32 vCPUs (AMD EPYC).", "r²SCAN band edges of a bulk crystal in our DFT code, 2 runs (2 atoms): 5 s each on 16 vCPUs (AMD EPYC).", "HSE06 band edges of a bulk crystal in our DFT code (2 atoms): 7 s on 16 vCPUs (AMD EPYC)."]}